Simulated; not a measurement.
{"formula": "La5Sn3", "space_group": "P6_3/mcm", "property": "Raman spectrum", "method": {"name": "harmonic modes at Γ, from force constants by displacements in r²SCAN", "program": "The DFT code, with our own scripts for the modes and their symmetries", "known_error": "In our tests on 8 metals, half of 23 measured Raman lines were met within 2.1%, but three were 13 to 15% off."}, "notes": ["The lines' areas aren't calculated.", "Scattering by magnons is left out.", "The k-points can move a metal's low modes far: in our tests a denser mesh raised one by half in one metal, and made a large imaginary one real in another.", "The values leave out spin–orbit coupling.", "The remaining notes are on the crystal's structure and ground state.", "r²SCAN can give a metal moments that are too large, or that the real one lacks, and can choose the wrong order."], "caution": "Some of these results are doubtful; see the notes after them.", "structure": {"cell": {"a": 9.624, "c": 6.936}, "sites": [["La", "4d", "1/3", "2/3", 0], ["La", "6g", 0.2619, 0, 0.25], ["Sn", "6g", 0.6167, 0, 0.25]], "relaxed_in": "r²SCAN", "starting_structure": "a calculated one from the Materials Project"}, "values": {"lines_allowed_by_symmetry": 10, "strongest_line_cm-1": null, "strongest_line_percent_of_area": null, "strongest_line_efficiency_1e-9_per_cm_per_sr": null, "total_efficiency_1e-9_per_cm_per_sr": null, "lines": [{"frequency_cm-1": 43, "symmetry": "E1g", "kinetic_energy_and_motion": "La 71%, Sn 29%"}, {"frequency_cm-1": 54, "symmetry": "E2g", "kinetic_energy_and_motion": "La 96%"}, {"frequency_cm-1": 55, "symmetry": "E1g", "kinetic_energy_and_motion": "La 86%"}, {"frequency_cm-1": 59, "symmetry": "E2g", "kinetic_energy_and_motion": "La 63%, Sn 37%"}, {"frequency_cm-1": 71, "symmetry": "A1g", "kinetic_energy_and_motion": "La 73%, Sn 27%"}, {"frequency_cm-1": 100, "symmetry": "E2g", "kinetic_energy_and_motion": "La 66%, Sn 34%"}, {"frequency_cm-1": 101, "symmetry": "E1g", "kinetic_energy_and_motion": "Sn 58%, La 42%"}, {"frequency_cm-1": 114, "symmetry": "A1g", "kinetic_energy_and_motion": "Sn 73%, La 27%"}, {"frequency_cm-1": 117, "symmetry": "E2g", "kinetic_energy_and_motion": "Sn 84%, La 16%"}, {"frequency_cm-1": 138, "symmetry": "E2g", "kinetic_energy_and_motion": "La 59%, Sn 41%"}], "optical_modes_by_where_symmetry_allows_them": {"Raman": "2A1g + 3E1g + 5E2g", "infrared": "2A2u + 4E1u", "neither Raman nor infrared": "3A2g + B1g + 3B1u + 2B2g + 2B2u + 3E2u"}}, "ground_state": {"method": "r²SCAN", "program": "dft", "energy_above_hull_meV_per_atom": 0, "magnetic_order": "ferromagnetic"}, "notes_on_the_results": {"notes": ["In r²SCAN the crystal has no gap, so any laser would be in resonance.", "A separate calculation of its harmonic spectrum, by frozen waves, found no imaginary mode at its own wavevectors."]}, "run_times": {"this_property": ["r²SCAN finite-difference Γ-point phonons with their ground state (16 atoms, 175 k-points, spin-polarised): 13 min on 16 vCPUs (AMD EPYC)."]}}